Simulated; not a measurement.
{"material": "amorphous In₈Se₇₂Te₂₀", "nominal_atomic_percent": {"In": 8.0, "Se": 72.0, "Te": 20.0}, "how_its_cells_were_made": "A learned potential (a NEP) cooled 6 melts of about 100 atoms (starting temperature 1200 K) at 0.7 K/ps, under 0.3 GPa, and another, PET-MAD, annealed them. VASP, in r²SCAN+rVV10 without spin, then relaxed each glass's atoms and volume at 0 K. The melts were cooled under a load, which was chosen to bring six trial glasses near their measured densities. So fast a quench leaves more disorder than a real glass has, and the composition may really crystallise or unmix.", "cell": "Number 5 of 6. One cell's values scatter about the glass's.", "atoms_in_the_cell": {"In": 8, "Se": 72, "Te": 20}, "structure": {"method": "A learned potential's quench, last relaxed in r²SCAN+rVV10 by our DFT code.", "cubic_cell_side_angstrom": 14.649, "positions_angstrom": {"In": [[1.63, 6.76, 13.25], [9.94, 7.73, 1.23], [3.58, 5.36, 1.66], [4.09, 9.14, 14.59], [5.51, 5.82, 12.82], [7.59, 11.13, 0.91], [6.47, 8.24, 2.75], [9.63, 10.44, 4.05]], "Se": [[6.8, 8.87, 14.57], [5.91, 4.82, 0.53], [4.38, 1.47, 5.97], [3.2, 4.44, 4.06], [3.87, 7.76, 12.32], [4.22, 11.63, 14.0], [8.72, 12.5, 5.31], [12.11, 4.46, 13.17], [7.53, 13.6, 0.19], [2.34, 0.87, 11.27], [13.71, 13.34, 1.29], [14.27, 4.85, 4.02], [6.75, 10.76, 3.35], [1.62, 6.06, 4.69], [8.36, 6.53, 2.85], [4.06, 3.73, 11.92], [2.0, 4.15, 9.32], [10.41, 3.87, 9.61], [12.91, 4.17, 0.71], [5.85, 5.63, 9.4], [1.18, 8.84, 0.2], [4.1, 14.61, 2.73], [0.86, 1.94, 1.94], [5.94, 5.3, 5.87], [9.7, 12.08, 12.78], [2.84, 10.41, 8.88], [2.77, 0.74, 1.01], [7.45, 5.91, 11.12], [9.56, 7.23, 13.38], [10.93, 4.08, 2.01], [9.44, 4.47, 5.43], [12.4, 10.77, 4.55], [6.27, 2.67, 6.8], [0.59, 10.38, 13.15], [4.88, 11.53, 9.28], [10.98, 8.92, 7.02], [7.65, 9.31, 8.83], [12.38, 6.15, 7.59], [7.8, 2.35, 1.92], [14.11, 10.62, 10.21], [11.67, 0.1, 4.02], [12.6, 7.54, 1.93], [1.64, 4.73, 0.11], [3.89, 7.93, 2.29], [0.76, 1.27, 4.14], [3.84, 8.41, 5.72], [7.5, 12.02, 11.75], [10.11, 10.38, 1.44], [4.74, 12.23, 5.67], [14.23, 9.69, 7.95], [0.72, 1.54, 13.19], [3.41, 8.28, 8.06], [1.07, 9.72, 3.12], [13.15, 13.12, 13.57], [7.48, 2.1, 12.63], [1.25, 10.53, 5.3], [9.66, 8.06, 5.14], [12.0, 11.66, 9.93], [6.1, 7.8, 5.61], [7.99, 5.3, 7.07], [2.55, 12.51, 4.89], [4.27, 0.04, 12.24], [10.39, 13.31, 6.76], [0.03, 7.08, 11.26], [10.77, 10.42, 11.57], [11.77, 6.79, 12.72], [1.18, 0.84, 7.28], [5.16, 1.82, 3.74], [4.72, 13.33, 7.75], [9.29, 12.81, 8.81], [12.19, 2.25, 6.21], [13.27, 0.7, 12.81]], "Te": [[9.41, 3.05, 0.1], [0.08, 4.55, 11.01], [5.3, 2.29, 13.72], [8.2, 0.33, 9.51], [5.38, 3.11, 9.39], [9.79, 7.93, 9.03], [13.25, 10.25, 2.3], [12.45, 6.58, 4.31], [14.09, 0.08, 8.99], [0.16, 7.29, 7.69], [8.28, 14.51, 2.49], [1.11, 13.22, 10.57], [1.82, 12.42, 14.13], [11.08, 14.06, 1.57], [10.24, 1.62, 10.8], [13.96, 13.74, 4.32], [12.76, 3.64, 8.43], [9.68, 2.06, 6.26], [7.14, 9.55, 11.32], [1.05, 3.42, 7.06]]}}, "density": {"method": "The volume that VASP's r²SCAN+rVV10 gave after the learned potential's quench.", "known_error": "It was about 4% under the measured density in 32 chalcogenide glasses and films.", "g_per_cm3": 4.84}, "thermal_conductivity": {"method": "Calculated by the harmonic theory of Allen and Feldman, in r²SCAN+rVV10 without spin, by our plane-wave PAW DFT code. That relaxed the cell's atoms again at its volume, to 0.003 eV/Å, and found its force constants by perturbation theory, at 300 eV and Γ. They were interpolated to 4×4×4 wavevectors, with the long-ranged forces of the Born charges. A mode's diffusivity sums its couplings to the others by the heat flux, and we gave that sum's delta function a Gaussian's standard deviation of 0.32 meV, which is four spacings of the lower half of the modes. The modes have Bose–Einstein statistics, and the structure is frozen at every temperature. Anharmonicity, the long free paths of sound waves, any electrons' heat and a film's interfaces are left out.", "known_error": "It usually reads low, and it failed its check on changes. For about 35 chalcogenide glasses and films at room temperature, it gave a median of about 0.75 of the measured value, and 0.6 to 1.15 for eight in ten. Most bulk selenides read about 0.7, as did Ge₂Sb₂Te₅, the best-measured film, while one laboratory's films and two Te-rich glasses mostly read high. It followed the changes among bulk Ge–Ga–Se glasses, but among like tellurides it did worse than assuming none. Other temperatures are unchecked, and many such glasses soften or crystallise below 600 K.", "at_300_k_w_per_m_k": 0.138, "along_x_y_and_z_at_300_k_w_per_m_k": [0.139, 0.133, 0.143], "by_temperature_w_per_m_k": {"100 K": 0.13, "150 K": 0.135, "200 K": 0.137, "250 K": 0.138, "300 K": 0.138, "400 K": 0.139, "500 K": 0.139, "600 K": 0.139}}, "dielectric_response": {"method": "Perturbation theory in r²SCAN+rVV10 by our DFT code, on one shifted k-point, with the ions' part from the harmonic modes at Γ. One soft mode can dominate that part in a cell.", "known_error": "These weren't checked against measurements, and defect levels in a quenched cell's gap can inflate them. In 99 chalcogenide cells the electronic constant was a median 6% above that of a method in VASP, and the static one 9%. In this cell, the program warned that the k-points may be too few for this response.", "electronic_dielectric_constant": 10.3, "static_dielectric_constant": 18.4, "mean_born_charges_e": {"In": 3.04, "Se": -0.69, "Te": 1.28}}, "run_times": ["r²SCAN+rVV10 relaxation, perturbation theory with a field and Allen–Feldman sums in our DFT code (100 atoms): 1,399 s on 16 vCPUs (AMD EPYC)."]}